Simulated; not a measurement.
{"formula": "Ti6CoBi2", "space_group": "P-62m", "property": "orbital make-up of the electronic states", "method": {"name": "r²SCAN, with Löwdin's projections of the states", "program": "our DFT code", "known_error": "In our tests on 61 crystals, our DFT code and VASP agreed within 0.05 eV on a centre and 1 point on a share nine times in ten, but another choice of orbitals often changes a share by 10 to 60% of itself, and typically moves a centre by 0.1 eV, or by 0.3 for an early metal's d and 0.7 for a metal's p."}, "notes": ["Our DFT code projects the states on free atoms' orbitals, made orthogonal by Löwdin's method, and our own script averages over energy, so counts and shares are approximate.", "A shell's centre is the mean energy of the middle 80% of its filled states, over all its element's atoms, and its marks are the means around their 10% and 90% points. Its count includes its share of the bonds, so a formally empty shell has one too.", "Energies are from the Fermi level, and states are counted down to −12 eV, or −17 for Ti 3d, Bi 6s and Bi 6p. A shell may have gaps between its marks, so its centre is a mean and needn't be a level. Weight in a distant band can pull a mark far out, and the centre too.", "Densities of states are of both spins, and are converged to about 5%, except beside narrow peaks and in dips. Those at the Fermi level are averaged over about 0.1 eV, so beside a steep edge they take in its tail.", "The rest of the states lies in shells that aren't named, such as most elements' outer s, or in no orbital, as between the atoms. Most metals' empty p shells aren't projected on, so their neighbours' counts and shares take in part of that weight.", "These states are calculated without spin–orbit coupling, which would split Bi 6p.", "The remaining notes are on the crystal's structure and ground state.", "r²SCAN puts the magnetic metals Cr, Fe and Co too low in energy beside many of their compounds, so one that has been made can seem unstable, most of all where that element is among its competing phases.", "r²SCAN can give a metal moments that are too large, or that the real one lacks, and can choose the wrong order."], "caution": "The crystal's structure or ground state is in some doubt; see the notes after the results.", "structure": {"cell": {"a": 7.389, "c": 3.49}, "sites": [["Ti", "3f", 0.378, 0, 0], ["Ti", "3g", 0.7702, 0, 0.5], ["Co", "1a", 0, 0, 0], ["Bi", "2d", "1/3", "2/3", 0.5]], "relaxed_in": "r²SCAN", "starting_structure": "a calculated one from the Alexandria database"}, "values": {"filled_shells": {"Ti 3d": {"electrons_per_atom": 3.0, "centre_eV": -1.44, "lower_mark_eV": -3.7, "upper_mark_eV": -0.3}, "Co 3d": {"electrons_per_atom": 7.8, "centre_eV": -2.25, "lower_mark_eV": -3.0, "upper_mark_eV": -0.8}, "Bi 6s": {"electrons_per_atom": 1.6, "centre_eV": -11.96, "lower_mark_eV": -12.7, "upper_mark_eV": -9.0}, "Bi 6p": {"electrons_per_atom": 3.8, "centre_eV": -3.72, "lower_mark_eV": -5.4, "upper_mark_eV": -1.6}}, "states_at_the_fermi_level_per_eV_per_atom": 0.54, "mean_states_per_eV_per_atom_in_ranges_from_the_fermi_level": {"−1.5 to 0 eV": 1.04, "−0.3 to 0 eV": 0.83, "0 to 0.3 eV": 0.59, "0 to 1.5 eV": 1.09}, "shares_at_the_fermi_level_percent": {"Ti 3d": 81, "Co 3d": 11, "Bi 6p": 2, "the rest": 6}, "states_at_the_fermi_level_per_eV_per_atom_of_its_element": {"Ti 3d": 0.66, "Co 3d": 0.52, "Bi 6s": 0.004, "Bi 6p": 0.043}}, "ground_state": {"method": "r²SCAN", "program": "our DFT code", "energy_above_hull_meV_per_atom": 35, "magnetic_order": "antiferromagnetic"}, "notes_on_the_results": {"notes": ["Within 1.5 eV of the Fermi level the density of states, per eV and atom and averaged over about 0.1 eV, is highest (1.54) at +1.35 eV. Within 1.5 eV of the Fermi level it is lowest (0.54) at the Fermi level.", "The remaining notes are on the crystal's structure and ground state.", "In its magnetic order, a distortion strains the crystal by up to 0.3% and shifts atoms by up to 0.02 Å, which is averaged out in the structure that is given."]}, "run_times": {"this_property": ["Our DFT code, r²SCAN single point with density of states (18 atoms, 6×6×6 k-mesh, 11×11×11 k-mesh for the density of states, spin-polarised): 4.2 min on 16 vCPUs (AMD EPYC)."]}}